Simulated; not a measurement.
{"formula": "Sc3Cu3GeSi2", "space_group": "P-62m", "property": "orbital make-up of the electronic states", "method": {"name": "r²SCAN, with Löwdin's projections of the states", "program": "our DFT code", "known_error": "In our tests on 61 crystals, our DFT code and VASP agreed within 0.05 eV on a centre and 1 point on a share nine times in ten, but another choice of orbitals often changes a share by 10 to 60% of itself, and typically moves a centre by 0.1 eV, or by 0.3 for an early metal's d and 0.7 for a metal's p."}, "notes": ["Our DFT code projects the states on free atoms' orbitals, made orthogonal by Löwdin's method, and our own script averages over energy, so counts and shares are approximate.", "A shell's centre is the mean energy of the middle 80% of its filled states, over all its element's atoms, and its marks are the means around their 10% and 90% points. Its count includes its share of the bonds, so a formally empty shell has one too.", "Energies are from the Fermi level, and states are counted down to −12 eV, or −17 for Sc 3d, Ge 4s, Ge 4p and Si 3p. A shell may have gaps between its marks, so its centre is a mean and needn't be a level. Weight in a distant band can pull a mark far out, and the centre too.", "Densities of states are of both spins, and are converged to about 5%, except beside narrow peaks and in dips. Those at the Fermi level are averaged over about 0.1 eV, so beside a steep edge they take in its tail.", "The rest of the states lies in shells that aren't named, such as most elements' outer s, or in no orbital, as between the atoms. Most metals' empty p shells aren't projected on, so their neighbours' counts and shares take in part of that weight.", "The d shell of Sc is wide enough to take in part of the neighbours' states, so its weight in the filled states and at the Fermi level can be too high."], "structure": {"cell": {"a": 6.414, "c": 3.964}, "sites": [["Sc", "3f", 0.4312, 0, 0], ["Cu", "3g", 0.7502, 0, 0.5], ["Ge", "1a", 0, 0, 0], ["Si", "2d", "1/3", "2/3", 0.5]], "relaxed_in": "r²SCAN", "starting_structure": "a calculated one from the Open Quantum Materials Database"}, "values": {"filled_shells": {"Sc 3d": {"electrons_per_atom": 2.0, "centre_eV": -2.3, "lower_mark_eV": -6.4, "upper_mark_eV": -0.6}, "Cu 3d": {"electrons_per_atom": 9.7, "centre_eV": -3.52, "lower_mark_eV": -4.4, "upper_mark_eV": -2.4}, "Ge 4s": {"electrons_per_atom": 1.5, "centre_eV": -9.21, "lower_mark_eV": -10.5, "upper_mark_eV": -4.1}, "Ge 4p": {"electrons_per_atom": 3.6, "centre_eV": -3.19, "lower_mark_eV": -5.7, "upper_mark_eV": -0.9}, "Si 3p": {"electrons_per_atom": 3.5, "centre_eV": -2.96, "lower_mark_eV": -5.2, "upper_mark_eV": -1.0}}, "states_at_the_fermi_level_per_eV_per_atom": 0.17, "mean_states_per_eV_per_atom_in_ranges_from_the_fermi_level": {"−1.5 to 0 eV": 0.45, "−0.3 to 0 eV": 0.15, "0 to 0.3 eV": 0.16, "0 to 1.5 eV": 0.54}, "shares_at_the_fermi_level_percent": {"Sc 3d": 64, "Si 3p": 10, "Ge 4p": 9, "Cu 3d": 9, "the rest": 9}, "states_at_the_fermi_level_per_eV_per_atom_of_its_element": {"Sc 3d": 0.32, "Cu 3d": 0.042, "Ge 4s": 0.003, "Ge 4p": 0.14, "Si 3p": 0.071}}, "ground_state": {"method": "r²SCAN", "program": "our DFT code", "energy_above_hull_meV_per_atom": 11, "magnetic_order": "none"}, "notes_on_the_results": {"notes": ["Within 1.5 eV of the Fermi level the density of states, per eV and atom and averaged over about 0.1 eV, is highest (1.02) at +1.35 eV. Within 1.5 eV of the Fermi level it is lowest (0.14) at −0.15 eV."]}, "run_times": {"this_property": ["Our DFT code, r²SCAN single point with density of states (9 atoms, 441 k-points, 2,448-point k-mesh for the density of states): 22 s on 16 vCPUs (AMD EPYC)."]}}